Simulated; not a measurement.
{"formula": "CuGa2AsS2", "space_group": "I-4m2", "property": "point defect", "of": {"defect": "Si on Ga's site"}, "method": {"name": "DD-RSH-CAM supercell at one k-point, with the atoms held where r²SCAN left them after a search in PBEsol, and corrected for its size", "program": "VASP 6.6.1, with our DFT code for the band gap and the permittivities, and pydefect 0.10.1 for the correction", "known_error": "Seventeen donors' levels were 0.19 eV from measured ones on average, but the six deeper than 0.1 eV were 0.4 off and the worst 1.7."}, "notes": ["Those differ slightly, which adds to the error of any difference between the runs, and can by itself fail a check.", "Charges from +1 to −1 were calculated, in a supercell of 54 atoms whose images lie 11.5 Å apart. There, at one mean-value k-point, away from Γ, VASP relaxed nine defect structures with PBEsol, and then, with r²SCAN, the best at each charge that the defect held. A relaxation stops, often at its first step in the second functional, once it is predicted to gain under 4 meV more in the first or 8 meV in the second, and that gain is counted. One that runs out of steps may have up to 50 meV left. The size correction (after Kumagai and Oba) uses a static permittivity of 9.9 to 11.4 by axis, from our DFT code's perturbation theory with r²SCAN. That functional gives this crystal a direct gap of only 0.40 eV, so the permittivity is a rough one, from a coarse k-mesh that avoids the points of high symmetry.", "Only the nearest neighbours are listed, so longer bonds may be left out.", "The remaining notes are on the crystal's structure and ground state.", "r²SCAN puts Cu's and Ag's filled d levels too high, so such a compound's gap is typically 0.6 to 1.1 eV too narrow, and can close."], "values": {"host_band_gap_eV": 1.49, "stable_charges": [1, 0], "transition_levels": [{"charges": "+1/0", "above_valence_band_eV": 1.44, "below_conduction_band_eV": 0.05}]}, "structure": {"cell": {"a": 3.841, "c": 16.24}, "sites": [["Cu", "2a", 0, 0, 0], ["Ga", "4e", 0, 0, 0.3393], ["As", "2c", 0, 0.5, 0.25], ["S", "4f", 0, 0.5, 0.5782]], "relaxed_in": "r²SCAN", "starting_structure": "a calculated one, made by putting other elements into a structure from the Materials Project or the Crystallography Open Database and relaxing it with the learned potential PET-OMat"}, "ground_state": {"method": "r²SCAN", "program": "our DFT code", "energy_above_hull_meV_per_atom": 39, "magnetic_order": "none"}, "notes_on_the_results": {"notes": ["VASP then ran DD-RSH-CAM on three of the defect's structures and on the perfect cell, with the atoms held. Those are the states that were stable in r²SCAN or might become so, and the hybrid hasn't tested any other charge. The valence-band top is the perfect cell's highest level, moved by r²SCAN's step from its k-point to the true top, and the gap of 1.5 eV is DD-RSH-CAM's by our DFT code. DD-RSH-CAM's share of exact exchange falls from 100% at short range to 11% at long range, which is the inverse of the crystal's electronic permittivity, and is half way between at 0.4 Å. In our tests DD-RSH-CAM gives Cu₂O its measured gap, but makes those of CuCl, CuBr and CuI 0.5 to 0.8 eV too wide.", "As the Fermi level rises through the gap, the defect's charge goes from +1 to 0. (+1/0) lies 1.44 eV above the valence-band top and 0.05 eV below the conduction-band bottom. No negative state was found to be stable in the gap (though the crossing (0/−1) lies only 0.30 eV inside the conduction band).", "Counting from the valence-band top, the study from r²SCAN's energies, in HSE06's gap of 1.2 eV, has (+1/0) at 1.09 eV. That puts (+1/0) 0.08 eV below HSE06's conduction-band bottom.", "At a charge of +1, it has 2 S at 2.21 Å and 2 As at 2.35 Å, where Ga had 2 S at 2.34 Å and 2 As at 2.41 Å. At a charge of 0, with one unpaired electron and 59% of the atoms' spin on one Si and two Ga, it has 2 S at 2.22 Å and 2 As at 2.37 Å, where Ga had 2 S at 2.34 Å and 2 As at 2.41 Å."]}, "run_times": {"this_property": ["Our DFT code, r²SCAN DFPT permittivity and Born charges with their ground state (6 atoms, 400 k-points, further k-points of its own for the field's response): 25 s on 16 vCPUs (AMD EPYC).", "Our DFT code, RPA@r²SCAN dielectric matrix at one q-point with its ground state (6 atoms, 9 k-points, 1,075 empty bands, 150 eV screening cutoff): 17 s on 16 vCPUs (AMD EPYC).", "Our DFT code, DD-RSH-CAM single point (6 atoms, 147 k-points): 34 s on 16 vCPUs (AMD EPYC).", "Our DFT code, r²SCAN single point (6 atoms, 72 k-points): 6 s on 4 vCPUs (AMD EPYC).", "Our DFT code, HSE06 single point (6 atoms, 147 k-points): 26 s on 16 vCPUs (AMD EPYC).", "Our DFT code, r²SCAN single point with band energies (6 atoms, 144 k-points, bands at 4 k-points): 7 s on 4 vCPUs (AMD EPYC).", "Our DFT code, r²SCAN DFPT permittivity and Born charges with their ground state (6 atoms, 64 k-points): 2.8 min on 4 vCPUs (AMD EPYC).", "Our DFT code, r²SCAN DFPT Γ-point phonons with their ground state (6 atoms, 64 k-points): 12 min on 4 vCPUs (AMD EPYC).", "pydefect, finite-size charge corrections, 19 runs: 2 to 3 s each on 4 vCPUs (AMD EPYC), summing to 39 s.", "Its runs, timed or not, include those on the perfect crystal, and the semilocal search for the defect's structures."]}}